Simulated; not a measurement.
{"formula": "CaRuF6", "space_group": "R-3", "property": "Bader charges", "method": {"name": "r²SCAN, with Bader's analysis of the density", "program": "our DFT code", "known_error": "In our tests on over 100 crystals, our DFT code's and VASP's mean charges of an element differed by 0.01 e in the median, and by about 0.3 e at most, in perchlorates, where our DFT code's match a calculation with all the electrons."}, "notes": ["A Bader charge is not an oxidation state: in a salt it's usually smaller, and in an alloy it also counts how the atoms share the space.", "Our own script averages the atoms' charges, and gives any maximum of the density on a bond between two like atoms of a non-metal or metalloid to those atoms.", "The remaining notes are on the crystal's structure and ground state.", "r²SCAN can choose the wrong magnetic order, or give one to a crystal that really has none."], "caution": "The crystal's structure or ground state is in some doubt; see the notes after the results.", "structure": {"cell": {"a": 5.289, "c": 14.831}, "sites": [["Ca", "3a", 0, 0, 0], ["Ru", "3b", 0, 0, 0.5], ["F", "18f", 0.0332, 0.3813, 0.2434]], "relaxed_in": "r²SCAN", "starting_structure": "a calculated one, made by putting other elements into a structure from the Materials Project or the Crystallography Open Database and relaxing it with the learned potential PET-OMat"}, "values": {"mean_charges_e": {"Ca": 1.72, "Ru": 2.25, "F": -0.66}, "mean_basin_volumes_Å3": {"Ca": 12.0, "Ru": 10.5, "F": 16.0}}, "ground_state": {"method": "r²SCAN", "program": "our DFT code", "energy_above_hull_meV_per_atom": 0, "magnetic_order": "ferromagnetic", "kind_of_order_is_decided_in_this_method": false}, "notes_on_the_results": {"notes": ["The remaining notes are on the crystal's structure and ground state.", "The magnetic order is undecided, since the lowest states are too close to rank with confidence.", "A distortion to a lower symmetry strains the crystal by up to 0.8% and shifts atoms by up to 0.03 Å, which is averaged out in the structure that is given.", "Without a U, the gap in r²SCAN of a compound with moments on an open d shell can be several times too narrow.", "The ground state leaves out spin–orbit coupling, which is strong on Ru, and can change or remove the moments, and with them the order and any gap."]}, "run_times": {"this_property": ["Our DFT code, r²SCAN single point with Bader charges (8 atoms, 7×7×7 k-mesh, spin-polarised): 19 s on 16 vCPUs (AMD EPYC)."]}}